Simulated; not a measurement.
{"formula": "RhAsP", "space_group": "P2_1/c", "property": "Seebeck coefficient against doping and temperature", "of": {"carriers": "holes"}, "method": {"name": "Boltzmann equation at a constant relaxation time, on r²SCAN's bands with spin–orbit coupling", "program": "The DFT code and BoltzTraP2 26.3.1", "known_error": "In our tests on 18 doped crystals with gaps under 1 eV in r²SCAN, it missed 76 measured coefficients by 24 μV/K in the median, and nine in ten by under 100."}, "notes": ["BoltzTraP2 interpolated the bands from 685 k-points that symmetry leaves distinct, and misses further points near the edges by about 2 meV.", "The undoped values hang on the gap, and the coefficient above all on the assumption that electrons and holes have the same relaxation time. At 300 K they hold only for a perfect crystal, since a real one's defects can outnumber so few carriers. At 300 K the coefficient can be tens of μV/K off, since the sums count no state over 18 kT from the Fermi level.", "Each mass is that of one parabolic band with as many holes and the same conductivity or Seebeck coefficient. Those are of the holes alone, and count the undoped crystal's own among them.", "The values without an axis are for grains of all orientations side by side. In so low a symmetry the axes are the conductivity's principal ones, which are found anew at each doping and temperature.", "While one sign of carrier conducts, the coefficient depends on how the relaxation time changes with energy, and not on its length. The second set of values has scattering in proportion to the density of states, which in doped crystals missed measurements by more, nearly always falling short, and sometimes had the wrong sign.", "Doping only moves the Fermi level in the static crystal's bands, which is crude at 10²¹ per cm³. Phonon drag and polarons are left out, and whether the crystal can be so doped or so heated isn't calculated."], "caution": "Some of these results are doubtful; see the notes after them.", "values": {"net_doping_per_cm3": [1e+18, 1e+19, 1e+20, 1e+21], "seebeck_coefficient_microvolt_per_K": {"300 K": [470, 280, 120, 46], "600 K": [491, 389, 208, 86], "900 K": [247, 335, 270, 121]}, "seebeck_coefficient_with_scattering_by_density_of_states_microvolt_per_K": {"300 K": [383, 200, 77, 2], "600 K": [473, 304, 129, 10], "900 K": [348, 322, 176, 32]}, "seebeck_coefficient_by_axis_microvolt_per_K": {"best conducting": {"300 K": [472, 281, 120, 43], "600 K": [509, 385, 203, 82], "900 K": [293, 353, 263, 117]}, "second": {"300 K": [483, 290, 120, 41], "600 K": [518, 388, 203, 78], "900 K": [307, 358, 262, 110]}, "third": {"300 K": [443, 254, 116, 61], "600 K": [388, 399, 234, 107], "900 K": [72, 253, 300, 143]}}, "conductivity_over_relaxation_time_1e18_per_ohm_m_s": {"300 K": [0.079, 0.79, 7.7, 62], "600 K": [0.1, 0.75, 7.2, 57], "900 K": [0.74, 1.1, 6.5, 51]}, "conductivity_over_relaxation_time_by_axis_1e18_per_ohm_m_s": {"best conducting": {"300 K": [0.11, 1.1, 11, 76], "600 K": [0.13, 1.0, 9.8, 71], "900 K": [0.92, 1.4, 8.5, 64]}, "second": {"300 K": [0.088, 0.89, 9.2, 67], "600 K": [0.11, 0.87, 8.5, 61], "900 K": [0.79, 1.2, 7.3, 54]}, "third": {"300 K": [0.042, 0.41, 3.2, 42], "600 K": [0.053, 0.36, 3.5, 39], "900 K": [0.51, 0.64, 3.6, 35]}}, "undoped_seebeck_coefficient_microvolt_per_K": {"300 K": 691, "600 K": 339, "900 K": 230}, "undoped_seebeck_coefficient_with_scattering_by_density_of_states_microvolt_per_K": {"300 K": 1002, "600 K": 519, "900 K": 350}, "undoped_seebeck_coefficient_by_axis_microvolt_per_K": {"best conducting": {"300 K": 826, "600 K": 409, "900 K": 281}, "second": {"300 K": 838, "600 K": 434, "900 K": 296}, "third": {"300 K": 224, "600 K": 46, "900 K": 46}}, "undoped_conductivity_over_relaxation_time_1e18_per_ohm_m_s": {"300 K": 4.9e-05, "600 K": 0.055, "900 K": 0.72}, "undoped_conductivity_over_relaxation_time_by_axis_1e18_per_ohm_m_s": {"best conducting": {"300 K": 6.2e-05, "600 K": 0.07, "900 K": 0.89}, "second": {"300 K": 5.1e-05, "600 K": 0.059, "900 K": 0.75}, "third": {"300 K": 3.4e-05, "600 K": 0.036, "900 K": 0.51}}, "undoped_carriers_of_each_sign_per_cm3": {"300 K": 510000000000000.0, "600 K": 5.9e+17, "900 K": 8.5e+18}, "fermi_level_below_the_valence_band_top_eV": {"300 K": [-0.07, 0.0, 0.09, 0.3], "600 K": [-0.19, -0.08, 0.06, 0.28], "900 K": [-0.2, -0.16, 0.0, 0.25]}, "conductivity_mass_in_electron_masses": {"300 K": [0.35, 0.36, 0.37, 0.46], "600 K": [0.38, 0.38, 0.39, 0.49], "900 K": [0.43, 0.43, 0.44, 0.55]}, "seebeck_mass_in_electron_masses": {"300 K": [0.84, 0.87, 0.97, 1.6], "600 K": [1.0, 1.0, 1.1, 1.5], "900 K": [1.2, 1.2, 1.3, 1.5]}, "highest_power_factor_over_relaxation_time_1e10_W_per_m_K2_s": {"300 K": 14, "600 K": 44, "900 K": 75}, "doping_at_that_power_factor_per_cm3": {"300 K": 7e+20, "600 K": 7e+20, "900 K": 8e+20}, "seebeck_coefficient_at_that_power_factor_microvolt_per_K": {"300 K": 57, "600 K": 104, "900 K": 135}, "with_a_coefficient_of_at_least_100_microvolt_per_K": {"highest_power_factor_over_relaxation_time_1e10_W_per_m_K2_s": {"300 K": 11}, "doping_at_that_power_factor_per_cm3": {"300 K": 1e+20}, "seebeck_coefficient_at_that_power_factor_microvolt_per_K": {"300 K": 107}}, "gap_of_these_bands_eV": 0.6}, "structure": {"cell": {"a": 5.943, "b": 5.95, "c": 5.999, "beta": 112.81}, "sites": [["Rh", "4e", 0.2179, 0.0088, 0.208], ["As", "4e", 0.3407, 0.6222, 0.1376], ["P", "4e", 0.1587, 0.1281, 0.8199]], "relaxed_in": "r²SCAN", "starting_structure": "a calculated one, made by putting other elements into a structure from the Materials Project or the Crystallography Open Database and relaxing it with the learned potential PET-OMat"}, "ground_state": {"method": "r²SCAN", "program": "dft", "energy_above_hull_meV_per_atom": 0, "magnetic_order": "none"}, "notes_on_the_results": {"notes": ["The undoped crystal's own electrons and holes change the coefficient by 10 μV/K or more up to 10¹⁸ per cm³ at 600 K and up to 10¹⁹ at 900 K, and the second set's often at heavier doping and lower temperature too. Those values hang on the gap, and on giving electrons and holes the same relaxation time. r²SCAN usually makes a gap too narrow. HSE06 gives these bands a gap of 0.87 eV.", "The bands have a gap of 0.60 eV, against a gap of 0.61 eV without spin–orbit coupling.", "Within 0.3 eV of their top, the valence bands have maxima at a point near k = (0.4, 0.5, −0.56) (2 valleys), at a point near k = (0.4, 0.5, −0.56) (2 valleys, 0.04 eV lower), at a point near k = (0.5, 0.37, 0) (2 valleys, 0.16 eV lower) and at the zone-boundary point k = (0.5, 0, 0) (one valley, 0.22 eV lower). Here k is in the reciprocal axes of the conventional cell. Valleys with a barrier of under 15 meV between them count as one.", "The highest power factor is sought among the dopings of 10¹⁷ to 10²¹ per cm³ that give the coefficient the carriers' own sign, and leave the Fermi level within 0.5 eV of the gap. At 300 K its coefficient is under 100 μV/K in size, so the carriers' own conduction of heat would leave a poor thermoelectric.", "The remaining notes are on the crystal's structure and ground state.", "At its size, the gap in r²SCAN is typically 20 to 40% too narrow, by our tests, and can be under half the real one."]}, "run_times": {"this_property": ["r²SCAN+SOC single point with band energies, 6 runs (12 atoms, 96 k-points): from 23 s (bands at 65 k-points) to 47 s (bands at 149 k-points) on 16 vCPUs (AMD EPYC), summing to 3.6 min.", "BoltzTraP2, band interpolation and Boltzmann transport (12 atoms, 8 bands, 685 irreducible k-points): 25 s on 4 vCPUs (Intel Xeon).", "BoltzTraP2, band interpolation and search for valleys (12 atoms, 8 bands, 685 irreducible k-points): 21 s on 4 vCPUs (Intel Xeon).", "Together these used 61 vCPU-minutes."]}}